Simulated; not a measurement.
{"formula": "MnFe2Pt", "space_group": "I4/mmm", "property": "relaxed structure and formation energy", "method": {"name": "r²SCAN", "program": "dft", "known_error": "On magnetic metals in our tests, it missed measured formation enthalpies by 0.08 eV per atom and volumes by 2% on average. Its competing phases and elements may have used any of our builds. Put on one zero, their energies agreed within 0.13 meV per atom in nine of ten, but about one magnetic run in fifty ended in another state."}, "notes": ["A learned potential took the relaxation's first steps, and DFT finished it. No distortion of lower symmetry was looked for, except any that an order of spins or orbitals brings, so the crystal may be unstable against one.", "The values with spin–orbit coupling rest on a further run, with no atom moved and the spins started along c. All the others leave it out.", "The hull is built from a list of measured and predicted phases of these elements, in the same method. Most of those were relaxed by a learned potential and then loosely by DFT, which in a few left the potential's cell as it was.", "In our tests the cohesive energies of 22 transition metals missed by 0.4 eV per atom on average, and a compound carries its elements' errors in proportion.", "The states at the Fermi level are averaged over about 0.1 eV.", "The formation energy is relative to antiferromagnetic δ-Mn (lower in r²SCAN than its usual form), ferromagnetic bcc Fe and fcc Pt.", "Our list of phases has no other structure of this formula, so none was compared.", "r²SCAN puts the magnetic metals Cr, Fe and Co too low in energy beside many of their compounds, so one that has been made can seem unstable, most of all where that element is among its competing phases. In our tests, the formation energies of CoSb, Co₂P, Zr₂Co, HfCo₂, FeGe, FeSi and Cr₃Si lay about 0.1 to 0.2 eV per atom above measured ones, but those of Pt's alloys with Cr or Fe (CrPt₃, FePt, FePt₃ and Fe₃Pt) lay about as far below.", "r²SCAN can give a metal moments that are too large, or that the real one lacks, and can choose the wrong order."], "structure": {"cell": {"a": 3.669, "c": 7.917}, "sites": [["Mn", "2a", 0, 0, 0], ["Fe", "4d", 0, 0.5, 0.25], ["Pt", "2b", 0, 0, 0.5]], "relaxed_in": "r²SCAN", "before_relaxation": {"source": "a calculated one from the Alexandria database", "space_group": "I4/mmm", "cell": {"a": 3.66, "c": 7.738}, "sites": [["Mn", "2a", 0, 0, 0], ["Fe", "4d", 0, 0.5, 0.25], ["Pt", "2b", 0, 0, 0.5]]}}, "values": {"formation_energy_eV_per_atom": -0.223, "energy_above_hull_meV_per_atom": 157, "cohesive_energy_eV_per_atom": 4.78, "band_gap_eV": 0.0, "states_at_fermi_level_per_eV_per_atom": 0.62, "unenhanced_sommerfeld_coefficient_mJ_per_K2_per_mol_of_atoms": 1.45, "density_g_per_cm3": 11.27, "volume_Å3_per_atom": 13.32, "magnetic_order": "ferrimagnetic", "kind_of_order_is_decided_in_this_method": true, "net_moment_μB_per_formula_unit": 2.09, "formation_energy_with_spin_orbit_eV_per_atom": -0.22, "band_gap_with_spin_orbit_eV": 0.0, "states_at_fermi_level_with_spin_orbit_per_eV_per_atom": 0.62, "dimensions_of_bonding": 3, "is_polar": false, "nearest_neighbours_Å": {"Fe–Fe": 2.59, "Mn–Pt": 2.59}, "neighbours": {"Mn": "4 Pt at 2.59 Å and 8 Fe at 2.70 Å [cuboctahedron]", "Fe": "4 Fe at 2.59 Å, 4 Mn at 2.70 Å and 4 Pt at 2.70 Å [cuboctahedron]", "Pt": "4 Mn at 2.59 Å and 8 Fe at 2.70 Å [cuboctahedron]"}, "shortest_distances_of_other_pairs_Å": {"Mn–Mn": 3.67, "Pt–Pt": 3.67}, "lowest_mixture_of_other_formulas": [{"formula": "MnPt", "space_group": "P4/mmm", "share_of_atoms": 0.5, "formation_energy_eV_per_atom": -0.76, "structure_is_from": "the Materials Project"}, {"formula": "Fe", "share_of_atoms": 0.5}], "energy_above_that_mixture_meV_per_atom": 157}, "run_times": {"relaxation_and_ground_state": ["The learned potential PET-OMat, first guess at the structure, which DFT may not use (4 atoms): 9 s on 4 vCPUs (AMD EPYC).", "r²SCAN single point, 11 runs (spin-polarised): from 6 s (4 atoms, 600 k-points, light settings) to 29 s (8 atoms, 300 k-points, light settings) on 4 vCPUs (Intel Xeon), summing to 2.7 min.", "r²SCAN relaxation, 3 runs (4 atoms, 800 k-points, spin-polarised): from 16 s (6 steps) to 41 s (2 steps) on 4 vCPUs (Intel Xeon), summing to 83 s.", "r²SCAN relaxation, 4 runs (spin-polarised): from 10 s (4 atoms, 3,888 k-points, 4 steps) to 12 s (8 atoms, 392 k-points, 7 steps) on 16 vCPUs (AMD EPYC), summing to 45 s.", "r²SCAN single point with band energies (4 atoms, 3,888 k-points, bands at 336 k-points, spin-polarised): 11 s on 16 vCPUs (Intel Xeon).", "r²SCAN single point with density of states (4 atoms, 3,456 k-points, spin-polarised): 9 s on 16 vCPUs (AMD EPYC).", "r²SCAN+SOC single point with density of states (4 atoms, 3,456 k-points): 15 s on 16 vCPUs (AMD EPYC).", "Together these used 38 vCPU-minutes."]}}